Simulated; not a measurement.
{"formula": "Pd6SbTe2", "space_group": "I4mm", "property": "Bader charges", "method": {"name": "r²SCAN, with Bader's analysis of the density", "program": "our DFT code", "known_error": "In our tests on over 100 crystals, our DFT code's and VASP's mean charges of an element differed by 0.01 e in the median, and by about 0.3 e at most, in perchlorates, where our DFT code's match a calculation with all the electrons."}, "notes": ["Sites are numbered by element in the order of the structure's list, and are given only where an element's atoms differ by 0.05 e or more.", "A Bader charge is not an oxidation state: in a salt it's usually smaller, and in an alloy it also counts how the atoms share the space.", "Our own script averages the atoms' charges, and gives any maximum of the density on a bond between two like atoms of a non-metal or metalloid to those atoms.", "Electrons between the atoms, as in an electride, count as an atom's unless the density has a maximum there.", "The values leave out spin–orbit coupling."], "values": {"mean_charges_e": {"Pd": -0.16, "Sb": 0.61, "Te": 0.18}, "charges_of_unlike_sites_e": {"Pd1": -0.19, "Pd2": -0.11, "Pd3": -0.17, "Pd4": -0.17}, "mean_basin_volumes_Å3": {"Pd": 16.9, "Sb": 17.5, "Te": 26.9}}, "structure": {"cell": {"a": 4.125, "c": 20.3}, "sites": [["Pd", "2a", 0, 0, 0], ["Pd", "2a", 0, 0, 0.3034], ["Pd", "4b", 0, 0.5, 0.0938], ["Pd", "4b", 0, 0.5, 0.4053], ["Sb", "2a", 0, 0, 0.4984], ["Te", "2a", 0, 0, 0.1748], ["Te", "2a", 0, 0, 0.8171]], "relaxed_in": "r²SCAN", "starting_structure": "a calculated one, made by putting other elements into a structure from the Materials Project or the Crystallography Open Database and relaxing it with the learned potential PET-OMat"}, "ground_state": {"method": "r²SCAN", "program": "our DFT code", "energy_above_hull_meV_per_atom": 42, "magnetic_order": "none"}, "run_times": {"this_property": ["Our DFT code, r²SCAN single point with Bader charges (9 atoms, 576 k-points): 37 s on 4 vCPUs (AMD EPYC)."]}}